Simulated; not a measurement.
{"formula": "ZrCu2Zn9", "space_group": "I4_1/amd", "property": "optical response and colour of a metal", "method": {"name": "r²SCAN", "program": "dft", "known_error": "In our tests on 21 metals, its reflectance near 633 nm missed the measured one by 4 percentage points in the median, but by 19 to 28 in copper, TiN and AuAl₂, and in an earlier test by 38 in VN."}, "notes": ["The spectrum is that of independent particles, without local fields or spin–orbit coupling. The free electrons' damping isn't calculated, but taken as 0.1 eV. The transitions between bands are smeared by 0.1 eV, and their lifetimes, which would smooth peaks and dips, are left out.", "A reflectance is a flat surface's at normal incidence, and the colour is that of its mirror reflection in daylight. They and ε are means over polarisations. The film is free-standing and has that mean ε, and the sunlight is AM1.5G. The sphere is far smaller than the wavelength, and a value for a range is a mean over photon energy. The dip is the lowest clear local minimum from 390 to 750 nm, and its place is only rough.", "The lowest plasmon is taken as the first energy at which ε₁ rises through zero with an ε₂ under 2, or under 5 if that zero is sharp. The strongest peak of energy loss can lie far higher. Over 8 eV ε₁ often grazes zero, so the plasmon can be many eV wide, and another zero could have counted. Its energy hasn't been tested against measurement."], "structure": {"origin_choice": 2, "cell": {"a": 10.204, "c": 6.521}, "sites": [["Zr", "4a", 0, 0.75, 0.125], ["Cu", "8d", 0, 0, 0.5], ["Zn", "4b", 0, 0.25, 0.375], ["Zn", "32i", 0.1205, 0.0478, 0.1771]], "relaxed_in": "r²SCAN", "starting_structure": "a calculated one from the Alexandria database"}, "values": {"unscreened_plasma_energy_of_free_electrons_eV": 3.71, "least_unscreened_plasma_energy_over_polarisations_eV": 3.6, "polarisation_of_plasmon_and_onset": "none, as they are those of the mean ε", "lowest_plasmon_eV": 13.04, "interband_onset_eV": null, "reflectance_percent": {"450 nm": 55, "550 nm": 57, "633 nm": 59, "650 nm": 59}, "permittivity_at_633_nm": {"ε1": -0.22, "ε2": 28}, "dip_in_reflectance": {"wavelength_nm": 460, "reflectance_percent": 54}, "interband_ε2": {"0.5 eV": 77, "0.75 eV": 48, "1 eV": 42, "1.25 eV": 33, "1.5 eV": 31, "2 eV": 27, "3 eV": 26, "5 eV": 5.5}, "plasmonic_quality_−ε1/ε2_at_633_nm": 0.01, "colour_CIELAB": {"L*": 80, "a*": 1, "b*": 2, "C*": 2}, "sunlight_absorbed_by_an_opaque_piece_percent": 39, "daylight_through_a_10_nm_film_percent": 17, "width_of_hyperbolic_range_eV": 0.0, "absorption_of_a_small_sphere_in_water_um2_per_um3": {"400 to 700 nm": 10, "700 to 1350 nm": 4.0}, "mean_interband_ε2_from_800_to_2500_nm": 43}, "ground_state": {"method": "r²SCAN", "program": "dft", "energy_above_hull_meV_per_atom": 12, "magnetic_order": "none"}, "notes_on_the_results": {"notes": ["The free electrons' plasma energy is 3.71 eV (3.8 across c and 3.6 along c). The mean ε₁ first rises through zero at 1.23 eV, but with an ε₂ of 34 that is too damped to count as a plasmon. The lowest zero that is sharp, or has little loss, is the plasmon at 13.04 eV.", "The mean ε₂ of the transitions between bands is already over 1 at 0.3 eV, the lowest energy that is looked at, so no onset is given. A clear window, in which it stays under 1 just above the plasmon, is looked for only where the plasmon lies under 5 eV.", "At 633 nm, by axis, ε is 2.1 + 27i across c and −4.8 + 30i along c. Depending on the polarisation, it reflects 57% across c and 63% along c, a contrast of 6 points.", "The absorption of a small sphere of it in water has no strong, clear peak between 0.5 and 5 eV, but rises to 63 μm² per μm³ by 5 eV. The sphere's plasmon needs ε₁ near −3.5 and a small ε₂.", "From 1.72 eV to 2.95 eV, ε₁ is negative for one polarisation and positive for another, and that is the widest of several such stretches. But to count as hyperbolic it has to be larger in size than ε₂ in both, and no such range is 0.05 eV wide. Within that stretch it comes nearest at 1.88 eV, where ε is 2.4 + 27i across c and −6.4 + 33i along c."]}, "run_times": {"this_property": ["r²SCAN single point with independent-particle optics (24 atoms, 180 k-points, 90-point k-mesh for the optics, 275 bands, k·p interpolation between the k-points): 3.5 min on 4 vCPUs (Intel Xeon)."]}}